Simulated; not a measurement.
{"formula": "Y3Pd", "space_group": "Pnma", "property": "Bader charges", "method": {"name": "r²SCAN, with Bader's analysis of the density", "program": "our DFT code", "known_error": "In our tests on over 100 crystals, our DFT code's and VASP's mean charges of an element differed by 0.01 e in the median, and by about 0.3 e at most, in perchlorates, where our DFT code's match a calculation with all the electrons."}, "notes": ["Sites are numbered by element in the order of the structure's list, and are given only where an element's atoms differ by 0.05 e or more.", "A Bader charge is not an oxidation state: in a salt it's usually smaller, and in an alloy it also counts how the atoms share the space.", "Our own script averages the atoms' charges, and gives any maximum of the density on a bond between two like atoms of a non-metal or metalloid to those atoms.", "Electrons between the atoms, as in an electride, count as an atom's unless the density has a maximum there."], "caution": "The crystal's structure or ground state is in some doubt; see the notes after the results.", "structure": {"cell": {"a": 7.077, "b": 9.902, "c": 6.452}, "sites": [["Y", "4c", 0.0308, 0.25, 0.1393], ["Y", "8d", 0.1752, 0.0633, 0.6766], ["Pd", "4c", 0.3849, 0.25, 0.941]], "relaxed_in": "r²SCAN", "starting_structure": "a calculated one from the Materials Project"}, "values": {"mean_charges_e": {"Y": 0.93, "Pd": -2.78}, "charges_of_unlike_sites_e": {"Y1": 1.08, "Y2": 0.85}, "mean_basin_volumes_Å3": {"Y": 24.8, "Pd": 38.7}}, "ground_state": {"method": "r²SCAN", "program": "our DFT code", "energy_above_hull_meV_per_atom": 0, "magnetic_order": "ferromagnetic"}, "notes_on_the_results": {"notes": ["The remaining notes are on the crystal's structure and ground state.", "DFT often gives a metal weak moments that the real one lacks, so this one's may not be real."]}, "run_times": {"this_property": ["Our DFT code, r²SCAN single point with Bader charges (16 atoms, 192 k-points, spin-polarised): 80 s on 16 vCPUs (AMD EPYC)."]}}